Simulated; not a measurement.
{"formula": "Ni3PtN", "space_group": "Pm-3m", "property": "magnetic ground state among collinear orders", "method": {"name": "r²SCAN", "program": "dft", "known_error": "On metals of V to Ni other than oxides and halides in our tests, it told rightly whether a magnet has a net moment or is an antiferromagnet in 82 of 96, made strong magnets' net moments 14% too large on average, and gave moments to 13 of 22 that have no magnetic order. Its competing phases and elements may have used any of our builds. Put on one zero, their energies agreed within 0.13 meV per atom in nine of ten, but about one magnetic run in fifty ended in another state."}, "notes": ["The moments are spins alone, and a site's is that within a sphere whose radius is about 0.4 of its atom's shortest bond.", "The values with spin–orbit coupling rest on a further run, with no atom moved and the spins started along c. All the others leave it out.", "Moments that are too large can reverse the polarisation's sign, as they do in iron.", "In our tests r²SCAN made most magnetic metals' net moments too large, a few by over half. A weak moment can be several times too large, and even a large one may not be real."], "caution": "Some of these results are doubtful; see the notes after them.", "values": {"magnetic_order": "ferromagnetic", "kind_of_order_is_decided_in_this_method": true, "net_moment_μB_per_formula_unit": 1.56, "magnetisation_T": 0.34, "site_moments_μB": {"Ni": 0.43, "Pt": 0.29}, "spin_polarisation_at_fermi_level_percent": -48, "with_spin_orbit": {"sizes_of_spin_moments_μB": {"Ni": 0.37, "Pt": 0.25}, "net_spin_moment_μB_per_formula_unit": 1.36}, "without_it_on_the_same_k_points": {"sizes_of_spin_moments_μB": {"Ni": 0.48, "Pt": 0.31}, "net_spin_moment_μB_per_formula_unit": 1.73}, "list_of_orders": [{"order": "parallel spins", "energy_meV_per_magnetic_atom": 0}, {"order": "spins opposed in half of the other Ni–Ni pairs at 3.77 Å (0.4 μB on only 2/3 of the Ni and no moment on Pt)", "energy_meV_per_magnetic_atom": 5.0}, {"order": "no moments", "energy_meV_per_magnetic_atom": 6.7}]}, "structure": {"cell": {"a": 3.772}, "sites": [["Ni", "3c", 0, 0.5, 0.5], ["Pt", "1a", 0, 0, 0], ["N", "1b", 0.5, 0.5, 0.5]], "relaxed_in": "r²SCAN", "starting_structure": "a calculated one from the Alexandria database"}, "ground_state": {"method": "r²SCAN", "program": "dft", "energy_above_hull_meV_per_atom": 42}, "notes_on_the_results": {"notes": ["By their coarse meshes of k-points, the list's energies can be several meV off.", "The polarisation is averaged over about 0.1 eV, and is negative since it favours the minority spin.", "The pairs that N bridges at over 140° are Ni–N–Ni at 3.77 Å (180°). DFT often gives a metal weak moments that the real one lacks, so this one's may not be real.", "This is the lowest state found from ten collinear starts. The list's distances and energies, per Ni or Pt atom, are from rougher runs with fewer k-points, on the structure relaxed from parallel spins. With the two compared states relaxed and with the full k-points, the best other state lies 4.3 meV per Ni or Pt atom higher."]}}